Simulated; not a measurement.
{"formula": "BaUSi2O8", "space_group": "Cmcm", "property": "large polarons", "method": {"name": "r²SCAN, by Fröhlich's model and Feynman's solution of it, from the band masses, the Born charges and the vibrations at Γ", "program": "dft", "known_error": "In our tests on six simple semiconductors and halides, the electrons' coupling lay within 20% of the value that follows from measurements in five (listed by Devreese, arXiv:cond-mat/0004497) and was half of it in CuCl (whose measured phonon we took from memory), and holes, edges of d or f bands and compounds of Pb, Bi or Po weren't tested."}, "notes": ["Spin–orbit coupling is left out. Where an edge is made of the levels of U, other than s levels, it can change that carrier's mass severalfold, and the other values change with the mass.", "Masses are in electron masses, at the polar phonons' energy from each band edge, and α is the Fröhlich coupling. The model leaves out short-range forces, which can trap a carrier whatever its α.", "Here k is in the reciprocal vectors of the cell that is given.", "The remaining notes are on the crystal's structure and ground state.", "Where empty 5f levels set the gap, that in r²SCAN can be far narrower than a hybrid functional's, and we haven't tested it against measurement.", "With spin–orbit coupling a gap in r²SCAN is usually too narrow, so it needn't be nearer the real one than the gap without."], "caution": "Some of these results are doubtful; see the notes after them.", "values": {"electron_frohlich_coupling": null, "electron_polaron_binding_meV": null, "electron_polaron_mass_m_e": null, "hole_frohlich_coupling": null, "hole_polaron_binding_meV": null, "hole_polaron_mass_m_e": null, "mean_longitudinal_polar_phonon_meV": null}, "structure": {"cell": {"a": 5.693, "b": 16.42, "c": 7.656}, "sites": [["Ba", "4c", 0, 0.2901, 0.25], ["U", "4c", 0, 0.6216, 0.25], ["Si", "8f", 0, 0.0957, 0.5409], ["O", "4a", 0, 0, 0], ["O", "4c", 0, 0.5115, 0.25], ["O", "4c", 0, 0.733, 0.25], ["O", "4c", 0, 0.8935, 0.25], ["O", "16h", 0.2307, 0.1405, 0.0365]], "relaxed_in": "r²SCAN", "starting_structure": "a calculated one from the Materials Project"}, "ground_state": {"method": "r²SCAN", "program": "dft", "energy_above_hull_meV_per_atom": 6, "magnetic_order": "none"}, "notes_on_the_results": {"notes": ["A vibration at Γ is imaginary, at 58i cm⁻¹, so the crystal would distort. That vibration's kinetic energy is 74% O and 26% Ba.", "ε∞ is 3.09. What follows is for the undistorted crystal, and leaves out any vibration that stays imaginary with the long wave's own field. By the others, 1/ε∞ − 1/ε₀, as a mean over directions, is 0.257. The longitudinal polar modes that screen most lie between 8 and 140 meV. One mean stands for them only roughly. Of all this, only ε∞ counts as a value.", "Electrons, at Γ: the conductivity mass is 24, and α uses ⟨√m⟩² = 25. Summed over the polar modes, α is 29.75, and with a mean phonon of 34 meV the length √(ħ/2mω) is 2.1 Å. The polaron is bound by 3310 meV, and its mass is 400000. The polaron's binding and mass are unsure, since so strongly coupled a carrier may well trap itself and hop, which a large polaron's model doesn't describe. None of these numbers for the electrons counts as a value, since the crystal would distort.", "Holes, at the zone-boundary point k = (0.5, 0.5, 0): the conductivity mass is 4.4, and α uses ⟨√m⟩² = 6.4. Summed over the polar modes, α is 15.56, and with a mean phonon of 34 meV the length √(ħ/2mω) is 4.2 Å. The polaron is bound by 960 meV, and its mass is 7200. With the band's anisotropy, the coupling is taken to add to the polaron's mass as α = 17.60 would in a round band. By direction and band, the masses run from about 3.1 to 22 or more, so one mass stands for them only roughly. The polaron's binding and mass are unsure, since so strongly coupled a carrier may well trap itself and hop, which a large polaron's model doesn't describe. None of these numbers for the holes counts as a value, since the crystal would distort."]}, "run_times": {"this_property": ["r²SCAN DFPT Γ-point phonons, permittivity and Born charges with their ground state (24 atoms, 48 k-points, 48-point k-mesh for the field's response in a reduced basis): 14 min on 16 vCPUs (AMD EPYC).", "r²SCAN single point with band energies, 2 runs (24 atoms, 24 k-points): 15 s (bands at 56 k-points) and 19 s (bands at 91 k-points) on 16 vCPUs (AMD EPYC).", "Together these used 4.0 vCPU-hours."]}}